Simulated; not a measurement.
{"formula": "Ni3Cu", "space_group": "Pm-3m", "property": "dilute substitutional solute", "of": {"solute": "Au"}, "method": {"name": "r²SCAN supercell, relaxed in a fixed cell and corrected for its strain", "program": "dft", "known_error": "In pure non-magnetic metals, plain r²SCAN missed 22 measured heats of solution by 0.13 eV on average and up to 0.5, 32 changes of volume by 0.6 Å³ and up to 3.8, with transition metals' the worst, and 18 bindings with a vacancy by 0.07 eV and up to 0.2, and all three heats at saturation were 0.3 to 0.7 eV too high; no compound was checked; no magnet was checked in this functional."}, "notes": ["One atom of Au took the place of one of Ni or Cu in a ferromagnetic supercell of 64 atoms that repeats every 9.9 Å, and the atoms were relaxed in the fixed cell. Each of two unlike sites was calculated.", "No site between the atoms was calculated. Each relaxation kept its starting symmetry, so a lower form with less would have been missed. Zero-point motion and the entropy of vibrations are left out.", "The remaining notes are on the crystal's structure and ground state.", "r²SCAN can give a metal moments that are too large, or that the real one lacks, and can choose the wrong order."], "caution": "Some of these results are doubtful; see the notes after them.", "structure": {"cell": {"a": 3.497}, "sites": [["Ni", "3c", 0, 0.5, 0.5], ["Cu", "1a", 0, 0, 0]], "relaxed_in": "r²SCAN", "starting_structure": "an ordered model of a disordered alloy, made by putting other elements into a structure from the Materials Project or the Crystallography Open Database and relaxing it with the learned potential PET-OMat"}, "values": {"replaces": "Ni", "heat_of_solution_from_its_element_eV": 0.39, "chemical_potential_of_the_replaced_atom_for_that_heat_from_its_element_eV": 0.0, "heat_of_solution_at_saturation_eV": 0.56, "change_of_volume_Å3_per_solute_atom": 7.8}, "ground_state": {"method": "r²SCAN", "program": "dft", "energy_above_hull_meV_per_atom": 54, "magnetic_order": "ferromagnetic"}, "notes_on_the_results": {"notes": ["Its heat of solution on Ni is 0.39 eV, counted from fcc Au (space group Fm-3m). That is for the growth of the host that favours the solute most, with a chemical potential, counted from the element at 0 K, of 0.00 eV for Ni, in equilibrium with elemental Cu. It would be 0.46 eV on Cu, in the growth that favours each. At saturation the heat on Ni is 0.56 eV, with chemical potentials, counted from the elements at 0 K, of −0.17 eV for Au and 0.00 eV for Ni, in equilibrium with elemental Ni and solid Cu₃Au from the Materials Project. The higher that is, the less dissolves. The host lies 54 meV per atom above its competing phases, which set the chemical potentials. Its own atoms' are on average that much higher, and one element's may be several times that, which would shift the heats.", "Relaxing moves the nearest atoms: 8 Ni by 0.07 Å outwards on average; 4 Cu by 0.06 Å outwards on average. By the cell's stress and the host's bulk modulus, each atom of Au would swell the crystal by 7.8 Å³, or 73% of a mean atom's volume. For the fixed cell's strain, 0.04 eV has been taken off its energy there. For so large a misfit, larger cells changed the heats by up to 0.2 eV in our tests. The Au has next to no moment. It changes the crystal's net moment by −0.81 μB.", "The remaining notes are on the crystal's structure and ground state.", "Another structure of this formula, one from Alexandria in space group R-3m, lies 28 meV per atom below the crystal."]}, "run_times": {"this_property": ["Choice of a supercell: 2 s on 16 vCPUs (Intel Xeon).", "r²SCAN single point, 3 runs (4 atoms, 3,456 k-points, spin-polarised): 11 to 12 s each on 4 vCPUs, summing to 35 s.", "r²SCAN single point, 2 runs (64 atoms, 6×6×6 k-mesh, spin-polarised): 2.3 to 4.1 min each on 16 vCPUs (AMD EPYC).", "r²SCAN relaxation in a fixed cell, 4 runs (64 atoms, 3×3×3 k-mesh, spin-polarised): from 57 s (4 steps) to 69 s (5 steps) on 16 vCPUs (AMD EPYC), summing to 4.0 min.", "Together these used 2.8 vCPU-hours.", "Its runs, timed or not, include those on the perfect crystal, but not any shared ones behind its elements' energies and its competing phases."]}}